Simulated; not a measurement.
{"formula": "C10H6Br2O2", "space_group": "P2_1/c", "property": "electric field gradients and quadrupole couplings", "method": {"name": "r²SCAN+rVV10", "program": "dft", "known_error": "In our tests on 74 crystals, 83 quadrupole couplings of various elements lay typically 10% from the measured ones, and within 25% four times in five, though small ones can be far off."}, "notes": ["The gradients are for atoms at rest. Vzz is the tensor's principal value of largest size. A coupling is the size of eQVzz/h, for the isotope's tabulated quadrupole moment Q (Stone, IAEA, INDC(NDS)-0833, 2021). A site's number counts its element's sites in the structure's order.", "Our tests had no ²H. Where water or a CH₃, NH₃ or NH₄ group turns, a measured coupling is an average, and can be far smaller.", "The remaining notes are on the crystal's structure and ground state.", "In a crystal of molecules, the gap in r²SCAN+rVV10 was typically 35 to 45% narrower than by G₀W₀ in our tests."], "structure": {"cell": {"a": 8.094, "b": 10.114, "c": 11.793, "beta": 96.96}, "sites": [["C", "4e", -0.0047, 0.2165, 0.4664], ["C", "4e", 0.0238, 0.0263, 0.2109], ["C", "4e", 0.0388, 0.1565, 0.9187], ["C", "4e", 0.071, 0.5901, 0.6632], ["C", "4e", 0.1238, 0.1598, 0.5474], ["C", "4e", 0.1341, 0.5795, 0.3235], ["C", "4e", 0.1945, 0.1, 0.9528], ["C", "4e", 0.2436, 0.5178, 0.406], ["C", "4e", 0.2702, 0.2231, 0.5754], ["C", "4e", 0.4066, 0.1648, 0.6546], ["H", "4e", 0.109, 0.0766, 0.2747], ["H", "4e", 0.1055, 0.0628, 0.5827], ["H", "4e", 0.193, 0.6331, 0.6869], ["H", "4e", 0.1717, 0.6699, 0.2848], ["H", "4e", 0.3651, 0.559, 0.4345], ["H", "4e", 0.371, 0.0687, 0.6847], ["O", "4e", 0.1391, 0.6608, 0.0633], ["O", "4e", 0.3072, 0.1585, 0.0332], ["Br", "4e", 0.3951, 0.6406, 0.9223], ["Br", "4e", 0.4596, 0.2252, 0.2911]], "relaxed_in": "r²SCAN+rVV10", "starting_structure": "a measured one from the Crystallography Open Database"}, "values": {"sites": {"C1": {"Vzz_1e21_V_per_m2": 4.1, "asymmetry": 0.24}, "C2": {"Vzz_1e21_V_per_m2": 2.88, "asymmetry": 0.1}, "C3": {"Vzz_1e21_V_per_m2": 2.02, "asymmetry": 0.29}, "C4": {"Vzz_1e21_V_per_m2": 3.34, "asymmetry": 0.21}, "C5": {"Vzz_1e21_V_per_m2": 2.17, "asymmetry": 0.25}, "C6": {"Vzz_1e21_V_per_m2": 3.61, "asymmetry": 0.09}, "C7": {"Vzz_1e21_V_per_m2": -3.99, "asymmetry": 0.45}, "C8": {"Vzz_1e21_V_per_m2": 2.41, "asymmetry": 0.34}, "C9": {"Vzz_1e21_V_per_m2": -3.4, "asymmetry": 0.2}, "C10": {"Vzz_1e21_V_per_m2": -3.65, "asymmetry": 0.77}, "H1": {"Vzz_1e21_V_per_m2": 2.87, "asymmetry": 0.06, "isotope": "2H", "quadrupole_coupling_size_MHz": 0.198, "highest_NQR_line_MHz": 0.152}, "H2": {"Vzz_1e21_V_per_m2": 2.77, "asymmetry": 0.1, "isotope": "2H", "quadrupole_coupling_size_MHz": 0.191, "highest_NQR_line_MHz": 0.148}, "H3": {"Vzz_1e21_V_per_m2": 2.84, "asymmetry": 0.03, "isotope": "2H", "quadrupole_coupling_size_MHz": 0.196, "highest_NQR_line_MHz": 0.149}, "H4": {"Vzz_1e21_V_per_m2": 2.87, "asymmetry": 0.06, "isotope": "2H", "quadrupole_coupling_size_MHz": 0.198, "highest_NQR_line_MHz": 0.152}, "H5": {"Vzz_1e21_V_per_m2": 2.85, "asymmetry": 0.07, "isotope": "2H", "quadrupole_coupling_size_MHz": 0.197, "highest_NQR_line_MHz": 0.151}, "H6": {"Vzz_1e21_V_per_m2": 2.69, "asymmetry": 0.01, "isotope": "2H", "quadrupole_coupling_size_MHz": 0.186, "highest_NQR_line_MHz": 0.14}, "O1": {"Vzz_1e21_V_per_m2": -16.6, "asymmetry": 0.03, "isotope": "17O", "quadrupole_coupling_size_MHz": 10.3, "highest_NQR_line_MHz": 3.09}, "O2": {"Vzz_1e21_V_per_m2": 15.4, "asymmetry": 0.26, "isotope": "17O", "quadrupole_coupling_size_MHz": 9.53, "highest_NQR_line_MHz": 2.82}, "Br1": {"Vzz_1e21_V_per_m2": 82.7, "asymmetry": 0.06, "Vzz_axis": "towards a neighbouring C", "isotope": "79Br", "quadrupole_coupling_size_MHz": 617, "highest_NQR_line_MHz": 309}, "Br2": {"Vzz_1e21_V_per_m2": 80.3, "asymmetry": 0.03, "Vzz_axis": "towards a neighbouring C", "isotope": "79Br", "quadrupole_coupling_size_MHz": 599, "highest_NQR_line_MHz": 300}}}, "ground_state": {"method": "r²SCAN+rVV10", "program": "dft", "energy_above_hull_meV_per_atom": 286, "magnetic_order": "none"}, "notes_on_the_results": {"notes": ["By Löwdin's projections, Br1's p orbital along the axis of Vzz holds 1.14 electrons, and the two across it 1.94 each on average; Br2's p orbital along the axis of Vzz holds 1.17 electrons, and the two across it 1.95 each on average. These counts move charge from anions to cations, so they compare only between sites with like neighbours, and to about 0.03 electron. In our tests such counts followed large changes of a gradient, but not always those of about 10%.", "The remaining notes are on the crystal's structure and ground state.", "Its volume ends 6% smaller than in the measured structure from which it began. The calculation leaves out thermal and zero-point expansion."]}, "run_times": {"this_property": ["r²SCAN+rVV10 single point with electric field gradients (80 atoms, 40 k-points): 18 s on 16 vCPUs (AMD EPYC).", "r²SCAN+rVV10 single point (80 atoms, 40 k-points): 37 s on 16 vCPUs (AMD EPYC).", "Together these used 15 vCPU-minutes."]}}